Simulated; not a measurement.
{"material": "amorphous As₁₆Sn₁₃Se₇₁", "nominal_atomic_percent": {"As": 16.0, "Se": 71.0, "Sn": 13.0}, "how_its_cells_were_made": "A learned potential (a NEP) cooled 6 melts of about 100 atoms (starting temperature 1200 K) at 0.7 K/ps, under 0.3 GPa, and another, PET-MAD, annealed them. VASP, in r²SCAN+rVV10 without spin, then relaxed each glass's atoms and volume at 0 K. The melts were cooled under a load, which was chosen to bring six trial glasses near their measured densities. So fast a quench leaves more disorder than a real glass has, and the composition may really crystallise or unmix.", "cell": "Number 3 of 6. One cell's values scatter about the glass's.", "atoms_in_the_cell": {"As": 16, "Se": 71, "Sn": 13}, "structure": {"method": "A learned potential's quench, last relaxed in r²SCAN+rVV10 by our DFT code.", "cubic_cell_side_angstrom": 14.463, "positions_angstrom": {"As": [[6.58, 4.22, 0.8], [14.29, 3.29, 1.74], [9.82, 3.08, 1.16], [11.86, 5.88, 2.69], [8.05, 2.12, 6.34], [6.74, 0.6, 4.89], [3.8, 6.12, 9.03], [14.05, 9.54, 0.91], [11.95, 11.24, 3.3], [8.8, 7.3, 1.02], [4.68, 11.91, 11.26], [0.07, 9.2, 9.83], [5.84, 10.25, 8.48], [3.88, 6.16, 12.39], [11.53, 10.51, 8.38], [2.68, 8.7, 6.62]], "Se": [[7.05, 4.05, 5.26], [1.46, 13.69, 7.2], [1.18, 3.01, 14.2], [14.29, 5.63, 9.55], [12.61, 4.68, 0.64], [9.11, 11.92, 12.44], [14.4, 4.57, 11.68], [5.67, 3.22, 13.25], [13.52, 4.06, 5.56], [5.28, 12.28, 3.25], [4.62, 7.33, 7.09], [4.86, 0.81, 6.4], [7.41, 8.92, 2.21], [10.82, 13.31, 3.01], [1.01, 7.13, 5.72], [5.21, 4.15, 8.9], [9.8, 4.7, 3.0], [13.01, 0.26, 12.2], [7.81, 10.05, 7.12], [13.05, 0.02, 6.0], [13.68, 11.9, 0.47], [9.38, 4.58, 13.81], [2.75, 12.08, 8.16], [5.31, 7.05, 10.7], [1.82, 1.26, 3.84], [4.15, 7.96, 3.55], [11.57, 11.93, 13.84], [4.87, 14.09, 12.33], [8.44, 4.73, 10.11], [11.39, 9.74, 10.65], [11.29, 2.62, 8.88], [1.95, 0.26, 11.18], [6.59, 12.11, 9.84], [10.07, 13.63, 8.23], [3.7, 0.52, 1.3], [9.66, 1.15, 12.58], [1.95, 9.71, 0.52], [11.15, 6.22, 6.63], [13.66, 9.7, 7.65], [1.79, 13.58, 0.91], [2.22, 7.9, 12.14], [8.81, 8.42, 13.31], [4.87, 1.13, 10.51], [2.9, 4.65, 5.54], [3.01, 12.03, 3.74], [8.86, 6.49, 7.06], [8.5, 13.95, 11.31], [9.94, 1.77, 4.88], [1.13, 6.08, 1.28], [10.23, 6.15, 10.69], [2.37, 8.86, 9.04], [7.09, 1.6, 9.89], [4.57, 3.98, 2.2], [10.97, 10.77, 5.42], [10.97, 7.97, 1.94], [1.85, 1.53, 8.0], [13.15, 8.56, 13.35], [14.29, 1.1, 10.33], [4.99, 10.28, 13.01], [8.37, 12.3, 0.2], [14.25, 11.95, 4.04], [12.82, 1.31, 1.75], [5.32, 13.34, 1.09], [4.62, 11.43, 6.75], [7.62, 13.12, 5.99], [0.12, 8.75, 4.27], [0.61, 11.4, 10.79], [5.2, 7.09, 14.2], [7.62, 2.25, 1.72], [12.23, 12.88, 8.89], [8.78, 8.38, 8.49]], "Sn": [[7.17, 10.06, 14.39], [11.94, 2.28, 6.46], [10.22, 13.31, 5.59], [14.06, 0.01, 3.56], [2.29, 9.61, 3.05], [1.25, 2.73, 5.81], [0.84, 0.57, 13.48], [12.66, 11.88, 11.49], [7.98, 3.07, 12.06], [0.36, 6.61, 13.29], [3.68, 6.3, 1.64], [11.82, 5.16, 8.94], [4.9, 3.37, 6.5]]}}, "density": {"method": "The volume that VASP's r²SCAN+rVV10 gave after the learned potential's quench.", "known_error": "It was about 4% under the measured density in 32 chalcogenide glasses and films.", "g_per_cm3": 4.58}, "thermal_conductivity": {"method": "Calculated by the harmonic theory of Allen and Feldman, in r²SCAN+rVV10 without spin, by our plane-wave PAW DFT code. That relaxed the cell's atoms again at its volume, to 0.003 eV/Å, and found its force constants by perturbation theory, at 300 eV and Γ. They were interpolated to 4×4×4 wavevectors, with the long-ranged forces of the Born charges. A mode's diffusivity sums its couplings to the others by the heat flux, and we gave that sum's delta function a Gaussian's standard deviation of 0.36 meV, which is four spacings of the lower half of the modes. The modes have Bose–Einstein statistics, and the structure is frozen at every temperature. Anharmonicity, the long free paths of sound waves, any electrons' heat and a film's interfaces are left out.", "known_error": "It usually reads low, and it failed its check on changes. For about 35 chalcogenide glasses and films at room temperature, it gave a median of about 0.75 of the measured value, and 0.6 to 1.15 for eight in ten. Most bulk selenides read about 0.7, as did Ge₂Sb₂Te₅, the best-measured film, while one laboratory's films and two Te-rich glasses mostly read high. It followed the changes among bulk Ge–Ga–Se glasses, but among like tellurides it did worse than assuming none. Other temperatures are unchecked, and many such glasses soften or crystallise below 600 K.", "at_300_k_w_per_m_k": 0.155, "along_x_y_and_z_at_300_k_w_per_m_k": [0.175, 0.15, 0.14], "by_temperature_w_per_m_k": {"100 K": 0.139, "150 K": 0.148, "200 K": 0.152, "250 K": 0.154, "300 K": 0.155, "400 K": 0.156, "500 K": 0.157, "600 K": 0.157}}, "dielectric_response": {"method": "Perturbation theory in r²SCAN+rVV10 by our DFT code, on one shifted k-point, with the ions' part from the harmonic modes at Γ. One soft mode can dominate that part in a cell.", "known_error": "These weren't checked against measurements, and defect levels in a quenched cell's gap can inflate them. In 99 chalcogenide cells the electronic constant was a median 6% above that of a method in VASP, and the static one 9%.", "electronic_dielectric_constant": 8.57, "static_dielectric_constant": 12.8, "mean_born_charges_e": {"As": 1.84, "Se": -0.98, "Sn": 3.09}}, "run_times": ["r²SCAN+rVV10 relaxation, perturbation theory with a field and Allen–Feldman sums in our DFT code (100 atoms): 1,130 s on 16 vCPUs (AMD EPYC)."]}